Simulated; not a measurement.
{"material": "amorphous SiO₂/largely crystalline HfO₂ with an oxide layer of 75% Sr and 25% Ba", "family": "dipole layers between amorphous silica and largely crystalline hafnia", "design": {"dopant": "Ba", "codopant": "Sr", "share": 75}, "added_cations_1e14_per_cm2": {"Ba": 1.81, "Sr": 5.44}, "method": "Learned potentials made this structure. NEP89 quenched the two films, and PET-MAD relaxed them, and then, with every mass set to 25 u, melted the middle of the stack at 5000 K, held it at 3200 K for 4.5 ps, cooled it to 1400 K in 9 ps and then to 100 K, and relaxed it. r²SCAN at 500 eV (PAW, Γ point, dipole correction) then relaxed it for up to 12 steps, towards 0.12 eV/Å. Atoms tagged 0 stayed where the potentials put them, and those tagged 2 moved as one body. The undoped stacks' and crystalline oxides' values were calculated beforehand in the DFT code, with the same PAW files. A threshold shift is the vacuum step of a blank, which is the same stack with a layer of HfO₂, less this stack's.", "check_against_measurements": "This method missed its check: for six elements, differences between mean shifts were 0.32 V off, where 0.25 was allowed and predicting no change gives 0.44. That supports a large change's direction, and not its size. The other quantities are unchecked. No measured shift was compared for Ba. Measured with Sr alone, in other stacks: the most negative of five caps of unknown dose (Kirsch et al., Applied Physics Letters, 2008), whose shifts were 0.25 to 0.6 V in size (Sivasubramani et al., VLSI Symposium 2007).", "limits": "There is no silicon channel, gate metal or fixed charge, and the layer was put at the interface by hand. The potentials have no explicit long-range electrostatics. PET-MAD's energies favour large dipoles more than r²SCAN's do, so it probably exaggerates differences between layers. The slab's free faces can set its gap. The melt's height is fixed by an assumed volume for each oxide, which the added thickness mostly repeats.", "note": "This is one small glass. Its step scatters from glass to glass by 0.6 to 1.2 V, depending on the layer, so only the mean of many is a prediction. A state's shares are as the DFT code divides it among the atoms, and another division would give other shares.", "zero_of_the_shifts": "The blank only adds HfO₂ to HfO₂, which should shift nothing, yet its vacuum step lies 0.26 ± 0.05 V from that of the stack with no layer, for an unknown cause. So the zero of these shifts is unsure by about that much, and those from the blank were mostly more negative than the measured ones.", "threshold_shift_of_all_cells_V": {"mean": -1.08, "standard_error": 0.088, "cells": 127, "mean_from_the_stack_with_no_layer": -0.823}, "r2SCAN": {"vacuum_step_hafnia_less_silica_eV": -0.654, "slab_gap_eV": 4.096, "highest_filled_state_shares": {"Si": 0.0, "O": 0.94, "Hf": 0.02, "Sr": 0.03, "Ba": 0.0}, "lowest_empty_state_shares": {"Si": 0.0, "O": 0.4, "Hf": 0.6, "Sr": 0.0, "Ba": 0.0}, "threshold_shift_V": -1.125, "largest_force_left_eV_per_angstrom": 0.073, "dopants": {"Ba": {"effective_coordination_number": 5.27, "oxygen_bond_angstrom": 2.742, "share_of_its_oxygens_on_Si": 1.0, "share_of_its_oxygens_on_Hf": 0.18}, "Sr": {"effective_coordination_number": 5.57, "oxygen_bond_angstrom": 2.534, "share_of_its_oxygens_on_Si": 0.56, "share_of_its_oxygens_on_Hf": 0.59}}, "Si_O_Si_bridges": 40, "oxygens_on_one_Si": 16, "O_O_bonds": 0}, "structure_from_the_learned_potentials": {"cell_angstrom": [10.5, 10.5, 29.0], "elements": "Si O O Si O O O O O O O O O O Si O O O O Si O Si O Si O O O Si O O Si O Si Si O O O O O Si O O Si Si Si Si Si O O O O O O Si Si O O O Si Si Si Si O O O O O O Si Si O O O O O Hf O O Hf Hf O O O Hf Hf O Hf O Hf O O Hf O O O O O O O O O O Hf Hf O Hf O Hf Hf Hf O O Hf O O O O O O O O Hf O O O O O O Hf O O Hf O Hf Hf O Hf O Hf Hf Hf O O O O Sr O O O Sr Ba Sr Sr O Ba Sr Sr O O O", "tags": "0110000011001011011111110101001001100110111010111110011011000011000001101222211212122212221112222212212111211111211122111211212112221111222121221111111111111111", "positions_angstrom": [[5.218, 5.362, 7.812], [1.398, 6.291, 11.439], [8.42, 3.757, 9.153], [4.324, 3.213, 5.923], [1.137, 1.319, 5.739], [6.629, 0.207, 5.941], [0.399, 10.289, 7.893], [4.559, 6.758, 7.253], [3.008, 4.348, 9.618], [2.536, 0.972, 12.513], [2.836, 3.386, 5.281], [2.194, 7.564, 6.469], [0.754, 8.074, 9.748], [7.838, 1.337, 8.058], [1.842, 3.348, 9.155], [9.521, 6.049, 10.01], [4.456, 1.588, 6.052], [9.146, 9.504, 9.618], [4.972, 7.32, 14.987], [0.189, 2.331, 15.1], [5.343, 5.441, 9.426], [4.456, 9.768, 9.29], [3.404, 0.191, 10.189], [6.461, 3.016, 11.67], [0.028, 6.51, 5.32], [0.677, 10.486, 10.992], [10.154, 7.907, 7.474], [0.092, 7.1, 10.882], [5.563, 3.87, 5.047], [4.366, 4.037, 7.345], [2.11, 0.75, 10.967], [4.326, 9.26, 6.1], [7.028, 4.199, 5.749], [9.58, 4.848, 8.902], [8.65, 10.357, 12.137], [3.38, 8.829, 8.465], [7.637, 2.713, 5.957], [5.521, 9.058, 10.221], [3.768, 10.313, 14.573], [1.472, 2.885, 6.017], [3.915, 5.894, 11.63], [9.461, 1.318, 15.035], [6.622, 7.308, 14.999], [0.607, 7.782, 6.15], [4.271, 4.799, 10.516], [0.201, 0.11, 6.272], [9.522, 0.057, 10.858], [3.37, 8.259, 12.484], [2.299, 6.54, 13.876], [7.634, 4.112, 11.945], [1.454, 9.518, 14.164], [1.792, 2.91, 7.609], [9.182, 0.542, 5.96], [2.724, 6.791, 12.321], [8.058, 2.178, 9.4], [9.522, 5.233, 7.37], [6.746, 2.115, 10.307], [1.768, 2.21, 10.295], [10.381, 8.952, 8.706], [7.81, 1.194, 6.457], [5.103, 0.162, 6.493], [3.623, 8.076, 7.039], [0.46, 4.157, 9.379], [9.33, 1.613, 10.254], [5.194, 0.178, 8.101], [0.514, 9.245, 5.436], [6.644, 5.122, 7.044], [0.252, 3.848, 5.544], [9.777, 5.136, 5.783], [2.326, 0.366, 14.028], [4.98, 3.616, 11.298], [8.309, 4.967, 5.061], [9.262, 2.157, 18.938], [5.356, 8.405, 22.128], [5.357, 5.686, 21.944], [1.859, 6.941, 23.526], [1.858, 5.687, 21.944], [1.473, 2.313, 19.205], [8.66, 5.788, 19.788], [5.354, 1.685, 23.517], [7.164, 9.54, 20.276], [3.604, 0.392, 23.882], [3.507, 9.616, 20.315], [7.105, 9.523, 22.414], [0.106, 4.278, 22.432], [1.853, 3.16, 22.135], [3.304, 8.479, 18.364], [7.103, 2.833, 23.952], [8.853, 1.686, 23.52], [8.856, 3.164, 22.139], [6.828, 1.425, 19.517], [5.117, 4.977, 15.944], [6.854, 5.68, 14.874], [7.105, 8.087, 23.948], [1.849, 0.437, 21.931], [8.86, 5.692, 21.95], [8.853, 0.438, 21.931], [1.858, 8.408, 22.128], [1.466, 7.578, 19.067], [0.104, 2.832, 23.953], [5.354, 0.435, 21.93], [3.298, 4.491, 15.706], [3.606, 4.275, 22.424], [1.999, 0.568, 19.786], [0.092, 4.816, 20.26], [5.315, 5.51, 19.789], [3.608, 8.089, 23.947], [2.051, 5.776, 19.789], [3.171, 8.275, 14.654], [0.102, 3.554, 18.475], [9.167, 7.544, 18.997], [3.602, 4.486, 20.341], [5.357, 6.939, 23.527], [6.824, 6.861, 19.499], [3.854, 6.881, 19.448], [5.381, 4.945, 17.908], [7.103, 0.391, 23.887], [3.609, 5.644, 23.899], [0.101, 10.094, 20.176], [10.452, 8.006, 16.335], [3.889, 1.313, 19.016], [3.607, 9.524, 22.41], [7.092, 4.454, 20.293], [1.696, 4.862, 18.119], [7.107, 5.644, 23.904], [1.695, 1.595, 14.901], [8.857, 8.41, 22.136], [1.843, 9.975, 18.081], [8.688, 0.514, 19.788], [5.356, 3.16, 22.132], [0.114, 5.645, 23.907], [1.853, 1.685, 23.519], [0.452, 3.077, 16.539], [5.314, 0.218, 19.783], [7.281, 8.434, 18.35], [8.748, 9.895, 18.084], [0.108, 9.526, 22.412], [0.101, 0.391, 23.887], [8.859, 6.942, 23.532], [0.062, 8.731, 18.069], [7.106, 4.278, 22.429], [5.308, 9.247, 18.311], [3.604, 2.833, 23.948], [0.111, 8.088, 23.946], [5.912, 3.217, 15.928], [7.15, 3.15, 18.029], [2.888, 7.791, 16.576], [7.192, 8.197, 13.786], [8.966, 4.79, 18.125], [3.029, 2.515, 17.012], [5.655, 10.217, 12.561], [10.11, 3.714, 11.787], [1.164, 5.661, 15.84], [9.656, 7.619, 12.029], [7.182, 7.067, 11.41], [9.495, 9.29, 14.242], [7.759, 3.239, 14.428], [10.424, 3.567, 14.065], [7.134, 7.832, 16.465], [6.316, 2.073, 12.934]]}, "structure_after_r2SCAN": {"cell_angstrom": [10.5, 10.5, 29.0], "elements": "Si O O Si O O O O O O O O O O Si O O O O Si O Si O Si O O O Si O O Si O Si Si O O O O O Si O O Si Si Si Si Si O O O O O O Si Si O O O Si Si Si Si O O O O O O Si Si O O O O O Hf O O Hf Hf O O O Hf Hf O Hf O Hf O O Hf O O O O O O O O O O Hf Hf O Hf O Hf Hf Hf O O Hf O O O O O O O O Hf O O O O O O Hf O O Hf O Hf Hf O Hf O Hf Hf Hf O O O O Sr O O O Sr Ba Sr Sr O Ba Sr Sr O O O", "tags": "0110000011001011011111110101001001100110111010111110011011000011000001101222211212122212221112222212212111211111211122111211212112221111222121221111111111111111", "positions_angstrom": [[5.218, 5.362, 7.812], [1.279, 6.171, 11.345], [8.372, 3.748, 9.136], [4.324, 3.213, 5.923], [1.137, 1.319, 5.739], [6.629, 0.207, 5.941], [0.399, 10.289, 7.893], [4.559, 6.758, 7.253], [2.969, 4.327, 9.606], [2.374, 0.934, 12.531], [2.836, 3.386, 5.281], [2.194, 7.564, 6.469], [0.719, 8.068, 9.766], [7.838, 1.337, 8.058], [1.791, 3.337, 9.162], [9.437, 6.063, 9.956], [4.456, 1.588, 6.052], [9.09, 9.473, 9.548], [4.58, 7.24, 14.882], [-0.099, 2.24, 15.03], [5.3, 5.449, 9.43], [4.411, 9.804, 9.3], [3.312, 0.182, 10.194], [6.381, 2.999, 11.642], [0.028, 6.51, 5.32], [0.558, 10.467, 10.968], [10.154, 7.907, 7.474], [0.011, 7.061, 10.846], [5.563, 3.87, 5.047], [4.366, 4.037, 7.345], [1.999, 0.723, 10.968], [4.326, 9.26, 6.1], [7.028, 4.199, 5.749], [9.533, 4.832, 8.895], [8.456, 10.188, 12.027], [3.38, 8.829, 8.465], [7.637, 2.713, 5.957], [5.458, 9.112, 10.263], [3.488, 10.232, 14.61], [1.472, 2.885, 6.017], [3.798, 5.909, 11.61], [9.21, 1.216, 14.778], [6.224, 7.191, 14.931], [0.607, 7.782, 6.15], [4.209, 4.813, 10.515], [0.201, 0.11, 6.272], [9.4, 0.007, 10.824], [3.073, 8.243, 12.44], [2.016, 6.468, 13.795], [7.568, 4.068, 11.928], [1.163, 9.517, 14.134], [1.792, 2.91, 7.609], [9.182, 0.542, 5.96], [2.542, 6.735, 12.275], [7.983, 2.183, 9.403], [9.522, 5.233, 7.37], [6.627, 2.144, 10.241], [1.694, 2.182, 10.281], [10.381, 8.952, 8.706], [7.81, 1.194, 6.457], [5.103, 0.162, 6.493], [3.623, 8.076, 7.039], [0.404, 4.138, 9.378], [9.21, 1.587, 10.296], [5.194, 0.178, 8.101], [0.514, 9.245, 5.436], [6.644, 5.122, 7.044], [0.252, 3.848, 5.544], [9.777, 5.136, 5.783], [2.081, 0.342, 14.048], [4.91, 3.645, 11.32], [8.309, 4.967, 5.061], [8.588, 1.889, 18.813], [4.63, 8.166, 22.081], [4.632, 5.447, 21.897], [1.134, 6.702, 23.478], [1.133, 5.448, 21.897], [0.768, 2.123, 19.239], [7.949, 5.543, 19.731], [4.628, 1.446, 23.47], [6.465, 9.301, 20.232], [2.879, 0.153, 23.835], [2.799, 9.391, 20.266], [6.38, 9.284, 22.367], [-0.619, 4.039, 22.384], [1.128, 2.921, 22.088], [2.626, 8.265, 18.332], [6.377, 2.594, 23.904], [8.127, 1.446, 23.473], [8.13, 2.925, 22.092], [6.138, 1.194, 19.529], [4.687, 4.84, 15.858], [6.455, 5.577, 14.801], [6.38, 7.848, 23.901], [1.124, 0.198, 21.884], [8.134, 5.453, 21.903], [8.127, 0.199, 21.884], [1.132, 8.168, 22.08], [0.791, 7.349, 18.989], [-0.622, 2.593, 23.906], [4.629, 0.196, 21.883], [2.874, 4.39, 15.595], [2.88, 4.036, 22.377], [1.288, 0.35, 19.744], [-0.618, 4.585, 20.195], [4.607, 5.262, 19.733], [2.882, 7.85, 23.899], [1.347, 5.568, 19.758], [2.814, 8.209, 14.621], [-0.591, 3.326, 18.421], [8.478, 7.296, 18.947], [2.883, 4.244, 20.276], [4.631, 6.7, 23.48], [6.114, 6.596, 19.402], [3.162, 6.651, 19.412], [4.638, 4.615, 17.862], [6.377, 0.152, 23.84], [2.884, 5.405, 23.852], [-0.605, 9.857, 20.137], [9.908, 7.841, 16.273], [3.193, 1.096, 19.007], [2.881, 9.285, 22.363], [6.377, 4.213, 20.245], [1.032, 4.666, 18.071], [6.381, 5.405, 23.857], [1.435, 1.574, 14.901], [8.131, 8.171, 22.089], [1.148, 9.742, 18.056], [7.997, 0.289, 19.746], [4.631, 2.92, 22.085], [-0.612, 5.406, 23.86], [1.127, 1.446, 23.471], [-0.057, 2.863, 16.537], [4.615, -0.013, 19.751], [6.598, 8.216, 18.334], [8.062, 9.672, 18.051], [-0.618, 9.287, 22.365], [-0.624, 0.152, 23.84], [8.133, 6.703, 23.485], [-0.627, 8.513, 18.032], [6.38, 4.039, 22.382], [4.622, 9.024, 18.28], [2.878, 2.594, 23.901], [-0.615, 7.849, 23.899], [5.54, 3.128, 15.806], [6.463, 2.884, 18.004], [2.402, 7.631, 16.489], [6.88, 8.11, 13.782], [8.255, 4.535, 18.072], [2.491, 2.69, 17.277], [5.389, 10.217, 12.668], [10.0, 3.741, 11.808], [0.75, 5.574, 15.736], [9.608, 7.569, 12.025], [7.119, 7.26, 11.291], [9.223, 9.214, 14.186], [7.511, 3.284, 14.449], [10.207, 3.57, 14.094], [6.6, 7.651, 16.452], [6.226, 2.03, 12.885]]}, "run_times": ["melt and quench of 2 cells with the learned potential PET-MAD, 64 runs (160 atoms): 2,636 to 7,212 s each on 4 vCPUs (AMD EPYC, Intel Xeon).", "r²SCAN relaxation, 127 runs (160 atoms): 93 to 1,221 s each on 16 vCPUs (AMD EPYC, Intel Xeon).", "HSE06 single point, 4 runs (160 atoms): 686 to 1,504 s each on 16 vCPUs (AMD EPYC, Intel Xeon)."]}